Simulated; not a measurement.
{"step": "cyclo[CH(CH3)CH2CH2CH2CH2]* → cyclo[C(CH3)CH2CH2CH2CH2]* + H*", "face": "Ru(0001)", "about": "Part of a network of reactions for the thermal atomic layer deposition of Ru on itself. The slab was cut from the crystal at rev-vdW-DF2's lattice (a = 2.711, c = 4.276 Å), and is 6.4 Å thick, with its lowest 50% of atoms held. In rev-vdW-DF2's tests of this slab with Cl, CO and an adatom, a finer k-mesh than the energies' moved an energy of adsorption by up to 0.01 eV (0.5%), a wider cell (where the site was the same) by 0.01 eV (0.6%), and more held layers by 0.07 eV (3.3%), where the percentages are of those energies' mean size.", "method": "Plane-wave PAW DFT in our DFT code. rev-vdW-DF2 made the structures and vibrations, from starts that learned potentials proposed, and r²SCAN+rVV10, optB88-vdW and RPBE are single points on those structures. optB88-vdW is close kin to rev-vdW-DF2, so their agreement shows little, and RPBE has no dispersion, so it binds large fragments too weakly. A star marks what is adsorbed. Each fragment is alone in its cell on a clean face, where a film that grows is crowded and rough. Energies are electronic, with no zero-point energy unless they say so. The slab is Ru64, with its lowest 32 atoms held, in a cell of 1.02 nm² by 25 Å, with a dipole correction. Its k-mesh is 2×2 shifted for structures and 3×3 shifted for energies, which are extrapolated from a Gaussian smearing of 0.2 eV. Each energy had a search for lower electronic states. rev-vdW-DF2's also tested for a magnet, and the other methods have spin only where it found one. Wavenumbers are with the slab held still, so by the reduced mass the stretch of a bond to one of its atoms is too low, by up to about half where that atom is much the lighter. Reactants and products are each at their lowest found, and apart, from runs that aren't among those timed here. Free molecules and solids were relaxed in rev-vdW-DF2 too, in cells and meshes of their own, and each method has one cutoff for them and the slab. Atoms count as bonded within 1.22 times the sum of their covalent radii plus 0.1 Å, and hollows of different stacking aren't told apart.", "search": "The learned potential PET-MAD began 18 scans and 40 guesses with the bonds half made, and refined the lowest, which it also tried at 24 other places. Another learned potential climbed from 32 copies of the lowest tops. DFT tried 2 of the lowest paths, and a lower one may exist. Moves between sites and conformers are taken to be faster than the step. One calculator jumped between all these structures, which is the likely cause of any warning on its trajectory's energy.", "known_errors": ["Against 15 barriers of small molecules on Ru, Rh, Ir and NiAl, derived from measurements (three are those of functionals that match molecular beams, one of them RPBE), the mean absolute error was 0.41 eV (46% of the mean size) in rev-vdW-DF2, 0.50 (55%) in r²SCAN+rVV10, 0.35 (39%) in optB88-vdW and 0.16 (18%) in RPBE. On average rev-vdW-DF2 put the 7 from the gas 0.56 eV (77%) too low, the 5 splittings on the surface 0.29 eV (31%) too low and the 3 recombinations 0.28 eV (22%) too high. In rev-vdW-DF2, 29 differences between them of over 0.2 eV (0.87 on average) were 58% off, and 86% had the right sign. So rev-vdW-DF2 missed our pass mark (0.2 eV and 25%, with differences under 50% off and 85% right in sign). RPBE met it. Trends between faces are barely tested. No measured case had a halogen, a precursor or a large ligand, or was on Mo or a silicide.", "A random 162 steps were searched again on PET-MAD alone, about three times as hard and from another seed. In rev-vdW-DF2 its top was over 0.1 eV lower (about 14% of a typical barrier) in 24, and that much higher in 11. Only 10 of the lower ones were converged saddles that lead to the products, and those were at most 0.5 eV lower.", "As a test of the program alone, VASP made r²SCAN+rVV10 single points on the same structures for 1099 steps of smaller fragments without spin. Its barriers differed from our DFT code's by a mean 0.004 eV (0.6% of their mean size), and by at most 0.03."], "outcome": "The top is a saddle that was converged on DFT's forces, with a negative curvature along its mode. DFT relaxations from its two sides gave the structures before and after it. Those could stop at 0.05 eV/Å, so either may be a shelf and no true minimum.", "top_above_the_reactants_eV": {"rev-vdW-DF2": 0.79, "r²SCAN+rVV10": 0.74, "optB88-vdW": 0.92, "RPBE": 1.25, "range": "0.51 eV, 55% of their mean size (0.18 eV without RPBE)"}, "top_above_the_free_molecule_eV": {"rev-vdW-DF2": 0.02, "r²SCAN+rVV10": -0.22, "optB88-vdW": 0.07, "RPBE": 1.64, "range": "1.86 eV, 382% of their mean size (0.29 eV without RPBE)", "signs": "differ"}, "reaction_energy_eV": {"rev-vdW-DF2": 0.01, "r²SCAN+rVV10": -0.14, "optB88-vdW": 0.16, "RPBE": 0.65, "range": "0.79 eV, 329% of their mean size (0.30 eV without RPBE)", "signs": "differ"}, "rates": {"about": "By transition-state theory, at kT/h over the highest in free energy of the top and the two sides, with no tunnelling, diffusion or count of equivalent paths. Where two fragments meet, a constant is per site, and is to be multiplied by both coverages. The adsorbate's atoms vibrate harmonically on a rigid slab, with imaginary modes and those under 50 cm⁻¹ raised to that, which understates the entropy of what is loosely bound.", "°C": [200, 300, 400], "forward": {"rev-vdW-DF2_zero_point_change_to_the_top_eV": -0.17, "rev-vdW-DF2_prefactor_over_the_top_at_300_°C_per_s": "1.2e+12", "log10_rate_constant_per_s": {"rev-vdW-DF2": [5.4, 6.6, 7.5], "r²SCAN+rVV10": [5.9, 7.0, 7.8], "optB88-vdW": [4.0, 5.5, 6.5], "RPBE": [0.5, 2.6, 4.0], "range": [5.4, 4.4, 3.8], "range_without_RPBE": [1.9, 1.5, 1.3]}}, "backward": {"rev-vdW-DF2_zero_point_change_to_the_top_eV": 0.02, "rev-vdW-DF2_prefactor_over_the_top_at_300_°C_per_s": "2.9e+13", "log10_rate_constant_per_s": {"rev-vdW-DF2": [4.8, 6.4, 7.5], "r²SCAN+rVV10": [3.8, 5.6, 6.8], "optB88-vdW": [5.1, 6.6, 7.7], "RPBE": [6.8, 8.0, 8.9], "range": [3.0, 2.4, 2.1], "range_without_RPBE": [1.3, 1.0, 0.9]}}, "from_the_gas": {"about": "Of an ideal gas that is trapped at every collision, and then either leaves or takes this step, on 15 sites a nm².", "collisions_per_site_and_s_at_10_Pa": [8800.0, 8000.0, 7400.0], "log10_chance_per_collision": {"rev-vdW-DF2": [-3.1, -3.3, -3.4], "r²SCAN+rVV10": [-0.7, -1.3, -1.7], "optB88-vdW": [-3.6, -3.7, -3.8], "RPBE": [-20.3, -17.5, -15.5], "range": [19.6, 16.2, 13.8], "range_without_RPBE": [2.9, 2.4, 2.1]}}}, "in_rev-vdW-DF2": {"apart": {"cyclo[CH(CH3)CH2CH2CH2CH2]*": "no bond to the slab", "cyclo[C(CH3)CH2CH2CH2CH2]*": "C to 1 Ru", "H*": "H to 3 Ru"}, "along_the_path": {"before": {"eV_against_the_top_on_the_structures_mesh": -0.8, "parting_C5–H6_Å": 1.14, "bonded": "no bond to the slab"}, "top": {"eV_against_the_top_on_the_structures_mesh": 0.0, "parting_C5–H6_Å": 1.56, "bonded": "C to 1 Ru; H to 1 Ru"}, "after": {"eV_against_the_top_on_the_structures_mesh": -0.55, "parting_C5–H6_Å": 2.45, "bonded": "C to 1 Ru; H to 3 Ru"}}, "at_the_top": {"bonds_to_the_slab_Å": {"C5–Ru(s)": [2.43], "H6–Ru(s)": [1.68]}, "own_bonds_Å": {"C1–C5": 1.51, "C5–C7": 1.54, "C7–C10": 1.53, "C10–C13": 1.54, "C5–C16": 1.54, "C13–C16": 1.53}, "bader_charge_e": -0.13, "bader_charges_e": {"C1": 0.01, "C5": -0.11, "C7": 0.03, "C10": 0.03, "C13": 0.02, "C16": 0.03}, "work_function_eV": {"clean": 5.3, "with_it": 4.27}, "d_band_centre_of_the_bonded_atoms_when_clean_eV": -1.46, "largest_move_of_a_slab_atom_Å": 0.09, "wavenumbers_cm-1": "898i 54 67 78 114 160 218 236 255 306 336 434 481 559 605 695 775 818 869 880 902 958 982 989 1019 1085 1103 1120 1138 1154 1188 1234 1247 1266 1292 1342 1378 1391 1392 1406 1415 1429 1806 2605 2659 2752 2814 2855 2884 2890 2915 2948 2980 2997", "structure_Å": "C1 0.00 0.00 2.86; H2 -0.12 0.13 3.96; H3 0.93 0.53 2.57; H4 -0.86 0.53 2.39; C5 0.03 -1.47 2.51; H6 1.09 -1.48 1.36; C7 1.05 -2.28 3.34; H8 0.94 -1.98 4.40; H9 2.10 -2.11 3.05; C10 0.61 -3.74 3.17; H11 0.95 -4.40 3.98; H12 1.08 -4.17 2.24; C13 -0.92 -3.69 3.01; H14 -1.46 -4.18 3.83; H15 -1.25 -4.27 2.10; C16 -1.27 -2.20 2.89; H17 -1.57 -1.81 3.89; H18 -2.14 -1.99 2.24; Ru(s) 0.02 -1.69 0.09"}}, "notes": ["In RPBE the reactant lies above the free molecule at this structure, so that method's rates here mean little.", "No barrier was sought between the gas and its adsorbed state."], "run_times": ["a search for a fragment's poses with the learned potential PET-MAD (82 atoms): 534 s on 16 vCPUs (AMD EPYC).", "a search for a step's saddles with the learned potential PET-MAD (82 atoms): 534 s on 16 vCPUs (AMD EPYC).", "rev-vdW-DF2 search for a saddle and its ends in our DFT code, with the learned potential PET-MAD choosing the steps (82 atoms): 1,128 s on 16 vCPUs (Intel Xeon).", "rev-vdW-DF2 relaxation of a slab in our DFT code (64 atoms): 29 s on 16 vCPUs (AMD EPYC).", "rev-vdW-DF2 single point on a slab in our DFT code, with a search for lower electronic states, 3 runs (64 to 82 atoms): 18 to 319 s each on 16 vCPUs (AMD EPYC).", "r²SCAN+rVV10 single point on a slab in our DFT code, with a search for lower electronic states, 2 runs (64 to 82 atoms): 115 to 248 s each on 16 vCPUs (AMD EPYC, Intel Xeon).", "optB88-vdW single point on a slab in our DFT code, with a search for lower electronic states, 2 runs (64 to 82 atoms): 35 to 57 s each on 16 vCPUs (AMD EPYC).", "RPBE single point on a slab in our DFT code, with a search for lower electronic states, 2 runs (64 to 82 atoms): 31 to 109 s each on 16 vCPUs (AMD EPYC, Intel Xeon).", "searches for saddles and their ends with a learned potential, and not DFT (82 atoms): 21 s on one shared H100.", "rev-vdW-DF2 force constants of an adsorbate by finite differences in our DFT code, 3 runs (82 atoms): 445 to 836 s each on 16 vCPUs (AMD EPYC)."]}